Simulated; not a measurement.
{"formula": "Sr4Pd2Au", "space_group": "Cm", "property": "relaxed structure and formation energy", "method": {"name": "r²SCAN", "program": "dft", "known_error": "On alloys and other crystals with few anions or none in our tests, it missed measured formation enthalpies by 0.05 eV per atom and volumes by 1.5% on average. Its competing phases and elements may have used any of our builds. Put on one zero, their energies agreed within 0.13 meV per atom in nine of ten, but about one magnetic run in fifty ended in another state."}, "notes": ["A learned potential took the relaxation's first steps, and DFT finished it. No distortion of lower symmetry was looked for, except any that an order of spins or orbitals brings, so the crystal may be unstable against one.", "The values with spin–orbit coupling rest on a further run, with no atom moved. All the others leave it out.", "The hull is built from a list of measured and predicted phases of these elements, in the same method. Most of those were relaxed by a learned potential and then loosely by DFT, which in a few left the potential's cell as it was.", "In our tests the cohesive energies of 22 transition metals missed by 0.4 eV per atom on average, and a compound carries its elements' errors in proportion.", "The states at the Fermi level are averaged over about 0.1 eV.", "A label such as Sr1 counts that element's sites, in the structure's order.", "The formation energy is relative to fcc Sr (ferromagnetic in r²SCAN, unlike the real metal; the moments lower that metal by about 8 meV per Sr atom), fcc Pd (ferromagnetic in r²SCAN, unlike the real metal; the moments lower that metal by about 10 meV per Pd atom) and fcc Au.", "Our list of phases has no other structure of this formula, so none was compared."], "values": {"formation_energy_eV_per_atom": -0.602, "energy_above_hull_meV_per_atom": 20, "cohesive_energy_eV_per_atom": 3.29, "band_gap_eV": 0.0, "states_at_fermi_level_per_eV_per_atom": 0.38, "unenhanced_sommerfeld_coefficient_mJ_per_K2_per_mol_of_atoms": 0.9, "density_g_per_cm3": 5.66, "volume_Å3_per_atom": 31.88, "magnetic_order": "none", "formation_energy_with_spin_orbit_eV_per_atom": -0.597, "band_gap_with_spin_orbit_eV": 0.0, "states_at_fermi_level_with_spin_orbit_per_eV_per_atom": 0.38, "dimensions_of_bonding": 3, "is_polar": true, "nearest_neighbours_Å": {"Pd–Pd": 2.9, "Pd–Au": 2.92, "Sr–Pd": 3.08, "Sr–Au": 3.19}, "neighbours": {"Sr1": "3 Pd (2 at 3.18 and 1 at 3.24 Å) and 2 Au at 3.20 and 3.26 Å", "Sr2": "3 Pd (2 at 3.17 and 1 at 3.28 Å), 2 Au at 3.22 and 3.37 Å and 8 Sr at 3.91 to 4.23 Å", "Sr3": "4 Pd (1 at 3.14, 2 at 3.18 and 1 at 3.22 Å) and 1 Au at 3.34 Å", "Sr4": "4 Pd (3 at 3.17 and 1 at 3.36 Å), 1 Au at 3.29 Å and 8 Sr at 3.79 to 4.22 Å", "Sr5": "4 Pd at 3.14 to 3.28 Å, 2 Au at 3.23 and 3.25 Å and 8 Sr at 3.86 to 4.17 Å", "Sr6": "3 Pd (1 at 3.08 and 2 at 3.13 Å), 2 Au at 3.19 and 3.23 Å and 8 Sr at 3.79 to 4.27 Å", "Pd1": "7 Sr at 3.08 to 3.36 Å", "Pd2": "2 Pd at 2.90 Å and 7 Sr at 3.13 to 3.28 Å", "Pd3": "1 Pd at 2.90 Å, 1 Au at 2.92 Å and 7 Sr at 3.13 to 3.28 Å", "Au1": "7 Sr at 3.19 to 3.37 Å", "Au2": "2 Pd at 2.92 Å and 7 Sr at 3.20 to 3.29 Å"}, "lowest_mixture_of_other_formulas": [{"formula": "Sr3Pd2", "space_group": "R-3", "share_of_atoms": 0.536, "formation_energy_eV_per_atom": -0.538, "structure_is_by_analogy": true}, {"formula": "Sr2PdAu", "space_group": "P2_1/m", "share_of_atoms": 0.286, "formation_energy_eV_per_atom": -0.735, "structure_is_from": "Alexandria"}, {"formula": "Sr3Au2", "space_group": "R-3", "share_of_atoms": 0.179, "formation_energy_eV_per_atom": -0.693, "structure_is_from": "the Materials Project"}], "energy_above_that_mixture_meV_per_atom": 20}, "structure": {"cell": {"a": 12.243, "b": 9.331, "c": 8.274, "beta": 109.21}, "sites": [["Sr", "2a", 0, 0, 0], ["Sr", "2a", 0.0074, 0, 0.5146], ["Sr", "2a", 0.4942, 0, -0.0004], ["Sr", "2a", 0.504, 0, 0.5115], ["Sr", "4b", 0.2244, 0.2439, 0.8672], ["Sr", "4b", 0.2409, 0.242, 0.3715], ["Pd", "2a", 0.2799, 0, 0.144], ["Pd", "2a", 0.291, 0, 0.6484], ["Pd", "4b", 0.4406, 0.2501, 0.7241], ["Au", "2a", 0.7828, 0, 0.1461], ["Au", "2a", 0.7881, 0, 0.6472]], "relaxed_in": "r²SCAN", "before_relaxation": {"source": "a calculated one from the Alexandria database", "space_group": "Cm", "cell": {"a": 12.312, "b": 9.362, "c": 8.356, "beta": 109.6}, "sites": [["Sr", "2a", 0, 0, 0], ["Sr", "2a", 0.0052, 0, 0.5153], ["Sr", "2a", 0.4942, 0, 0.0001], ["Sr", "2a", 0.5011, 0, 0.5111], ["Sr", "4b", 0.2233, 0.2437, 0.868], ["Sr", "4b", 0.2362, 0.2419, 0.3714], ["Pd", "2a", 0.2807, 0, 0.1465], ["Pd", "2a", 0.2872, 0, 0.6477], ["Pd", "4b", 0.4404, 0.2496, 0.7254], ["Au", "2a", 0.7838, 0, 0.1482], ["Au", "2a", 0.7843, 0, 0.6462]]}}, "notes_on_the_results": {"notes": ["The relaxed crystal is itself among the listed phases, one from Alexandria.", "No lower state came from starting with parallel spins."]}, "run_times": {"relaxation_and_ground_state": ["The learned potential PET-MAD, first guess at the structure, which DFT may not use (14 atoms): 13 s on 4 vCPUs (AMD EPYC).", "r²SCAN single point, 2 runs (14 atoms): 32 s (84 k-points, light settings) and 45 s (24 k-points, spin-polarised) on 4 vCPUs (AMD EPYC).", "r²SCAN single point, 3 runs (14 atoms): from 18 s (84 k-points, spin-polarised, light settings) to 31 s (243 k-points) on 16 vCPUs (AMD EPYC), summing to 69 s.", "r²SCAN relaxation (14 atoms, 105 k-points, 4 steps): 27 s on 16 vCPUs (AMD EPYC).", "r²SCAN single point with band energies (14 atoms, 100 k-points, bands at 166 k-points): 59 s on 16 vCPUs (AMD EPYC).", "r²SCAN single point with density of states (14 atoms, 48 k-points, 384-point k-mesh for the density of states): 30 s on 16 vCPUs (AMD EPYC).", "r²SCAN+SOC single point with density of states (14 atoms, 48 k-points, 384-point k-mesh for the density of states): 2.2 min on 16 vCPUs (AMD EPYC).", "Together these used 90 vCPU-minutes."]}}